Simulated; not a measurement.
{"formula": "Ca2CoNi3Ge4", "space_group": "P-4m2", "property": "altermagnetism and spin splitting", "method": {"name": "r²SCAN", "program": "dft", "known_error": "Its classing of a given order agreed with a second analysis for all 137 antiferromagnets in our tests, so it is as sure as the calculated order and structure."}, "notes": ["In the calculated order, spins are opposed in all of the Co–Co pairs at 4.06 Å and in none at 5.74 Å. The real crystal's pattern can be another.", "The remaining notes are on the crystal's structure and ground state.", "r²SCAN puts the magnetic metals Cr, Fe and Co too low in energy beside many of their compounds, so one that has been made can seem unstable, most of all where that element is among its competing phases.", "r²SCAN can give a metal moments that are too large, or that the real one lacks, and can choose the wrong order."], "values": {"is_altermagnet": false, "largest_spin_moment_within_a_sphere_μB": 1.3}, "structure": {"cell": {"a": 4.061, "c": 9.764}, "sites": [["Ca", "2g", 0, 0.5, 0.2488], ["Co", "1a", 0, 0, 0], ["Ni", "1b", 0.5, 0.5, 0], ["Ni", "2g", 0, 0.5, 0.6278], ["Ge", "1c", 0.5, 0.5, 0.5], ["Ge", "1d", 0, 0, 0.5], ["Ge", "2g", 0, 0.5, 0.8744]], "relaxed_in": "r²SCAN", "starting_structure": "a calculated one from the Alexandria database"}, "ground_state": {"method": "r²SCAN", "program": "dft", "energy_above_hull_meV_per_atom": 29, "magnetic_order": "antiferromagnetic"}, "notes_on_the_results": {"notes": ["It isn't an altermagnet, since a translation takes one spin's atoms to the other's, which makes the two spins' bands the same at every k-point. None of the orders that were searched is one.", "The remaining notes are on the crystal's structure and ground state.", "The crystal lies 29 meV per atom above another structure of this formula, one from our own calculations in space group P-4m2 too but with its atoms arranged differently."]}}